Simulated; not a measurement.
{"formula": "Sc4MgCu2Ag", "space_group": "R-3m", "property": "orbital make-up of the electronic states", "method": {"name": "r²SCAN, with Löwdin's projections of the states", "program": "our DFT code", "known_error": "In our tests on 61 crystals, our DFT code and VASP agreed within 0.05 eV on a centre and 1 point on a share nine times in ten, but another choice of orbitals often changes a share by 10 to 60% of itself, and typically moves a centre by 0.1 eV, or by 0.3 for an early metal's d and 0.7 for a metal's p."}, "notes": ["Our DFT code projects the states on free atoms' orbitals, made orthogonal by Löwdin's method, and our own script averages over energy, so counts and shares are approximate.", "A shell's centre is the mean energy of the middle 80% of its filled states, over all its element's atoms, and its marks are the means around their 10% and 90% points. Its count includes its share of the bonds, so a formally empty shell has one too.", "Energies are from the Fermi level, and states are counted down to −12 eV, or −17 for Sc 3d. A shell may have gaps between its marks, so its centre is a mean and needn't be a level. Weight in a distant band can pull a mark far out, and the centre too.", "Densities of states are of both spins, and are converged to about 5%, except beside narrow peaks and in dips. Those at the Fermi level are averaged over about 0.1 eV, so beside a steep edge they take in its tail.", "The rest of the states lies in shells that aren't named, such as most elements' outer s, or in no orbital, as between the atoms. Most metals' empty p shells aren't projected on, so their neighbours' counts and shares take in part of that weight.", "The d shell of Sc is wide enough to take in part of the neighbours' states, so its weight in the filled states and at the Fermi level can be too high."], "values": {"filled_shells": {"Sc 3d": {"electrons_per_atom": 2.0, "centre_eV": -1.53, "lower_mark_eV": -4.0, "upper_mark_eV": -0.2}, "Cu 3d": {"electrons_per_atom": 9.7, "centre_eV": -3.11, "lower_mark_eV": -3.4, "upper_mark_eV": -2.7}, "Ag 4d": {"electrons_per_atom": 9.7, "centre_eV": -5.68, "lower_mark_eV": -5.8, "upper_mark_eV": -5.3}}, "states_at_the_fermi_level_per_eV_per_atom": 0.81, "mean_states_per_eV_per_atom_in_ranges_from_the_fermi_level": {"−1.5 to 0 eV": 0.65, "−0.3 to 0 eV": 0.72, "0 to 0.3 eV": 0.84, "0 to 1.5 eV": 1.0}, "shares_at_the_fermi_level_percent": {"Sc 3d": 65, "Cu 3d": 4, "Ag 4d": 1, "the rest": 30}, "states_at_the_fermi_level_per_eV_per_atom_of_its_element": {"Sc 3d": 1.05, "Cu 3d": 0.12, "Ag 4d": 0.053}}, "structure": {"cell": {"a": 4.755, "c": 23.438}, "sites": [["Sc", "6c", 0, 0, 0.1278], ["Sc", "6c", 0, 0, 0.3791], ["Mg", "3a", 0, 0, 0], ["Cu", "6c", 0, 0, 0.2584], ["Ag", "3b", 0, 0, 0.5]], "relaxed_in": "r²SCAN", "starting_structure": "a calculated one from the Alexandria database"}, "ground_state": {"method": "r²SCAN", "program": "our DFT code", "energy_above_hull_meV_per_atom": 59, "magnetic_order": "none"}, "notes_on_the_results": {"notes": ["Within 1.5 eV of the Fermi level the density of states, per eV and atom and averaged over about 0.1 eV, is highest (1.52) at +0.60 eV. It stays above half of that from −0.08 to +0.72 eV. Within 1.5 eV of the Fermi level it is lowest (0.30) at the lower end of that range."]}, "run_times": {"this_property": ["Our DFT code, r²SCAN single point with density of states (8 atoms, 9×9×9 k-mesh, 16×16×16 k-mesh for the density of states): 36 s on 16 vCPUs (Intel Xeon)."]}}